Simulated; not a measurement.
{"property": "core-level binding energies and their shifts (XPS)", "molecule": "SiMe3(OMe)", "molecule_name": "methoxytrimethylsilane", "structure_from": "One conformer of a single free molecule, which r²SCAN+rVV10 in our DFT code relaxed from the learned potential OrbMol's. Some such vapours are largely dimers, and some of these compounds may never have been made.", "series": ["Core levels of trimethylsilyl compounds, Me3SiX, as free molecules, changing the group X", "Core levels of the methoxysilanes, as free molecules, changing the number of methoxy groups"], "definition": "A binding energy is the energy that takes one electron out of that atom's core shell, with the other electrons relaxed and the nuclei held, as in the main line of an X-ray photoelectron spectrum (XPS). It counts from the vacuum level. A shift is this line less the other, so that a positive one is a higher binding energy. Its initial-state part is the change in the depth of the shell's Kohn–Sham level without a hole, and its final-state part is the rest, which is negative where the hole is better screened. Satellites, multiplets and vibrations are left out.", "method": "Plane-wave PAW DFT in VASP 6.6.1, in r²SCAN, HSE06, RPBE and PBEsol, all on that one structure, with a cutoff of 450 eV, real-space projectors, Gaussian smearing of 0.05 eV and a cube 16 Å wide, with the Coulomb kernel cut off. The PAW files are Si_GW, C, H and O. Each energy is the difference of two self-consistent total energies, with and without the hole (ΔSCF). The hole is spherical and has no spin, and the rest of the core is frozen. The runs have no spin. The electron leaves the molecule. With a hole the bands' fillings are held, with few or no empty bands, so VASP's warnings of too few bands and of their order are expected. The energy is minimised until a step gains under 3 meV, or for at most 40 steps (twice, if those still gain over 30), in PBEsol from the ground state's orbitals, and then in each other functional from the last one's. That aims at the state which grows out of the ground state, though where the hole pulls an empty level down, electrons can drift into it. Charges are Bader's, from critic2, and count the hole's own. They're only a rough guide to a shift, since a hole makes its atom's basin swell, and the border between two atoms of one element moves easily.", "scale": "The calculation gives only differences, so each functional is made to match one measured line of each element, which no shift depends on: Si 2p3/2 at 107.1 eV in SiH4 gas (our estimate from the 107.3 eV that Ozaki et al., 2016 give for Si 2p, which we take for the doublet's centre); C 1s at 290.84 eV in CH4 gas (as given by Wang and Chong, 2025); O 1s at 539.9 eV in H2O gas (as given by Ozaki et al., 2016).", "known_errors": "Our lab check was on free molecules. r²SCAN missed 90 measured shifts between two gases or two atoms of one by 0.14 eV on average, or 7% of their mean size (HSE06 by 0.16 eV, RPBE by 0.21 eV and PBEsol by 0.17 eV), and by 0.8 at most, and had the right sign in 86 of the 86 of 0.2 eV or more. That met our own marks. On the molecules by which we chose the PAW files, r²SCAN's shifts differed on average from those of all-electron PySCF, whose whole core relaxes, by 0.18 eV for Si (7%; 6 molecules; 0.11 eV in the final-state part alone), 0.05 eV for C (1%; 10 molecules; 0.03 eV in the final-state part alone) and 0.03 eV for O (2%; 8 molecules; 0.05 eV in the final-state part alone). A line also depends on its structure: bonds 0.02 Å shorter moved one molecule's Hf 4f by 0.22 eV.", "lines": [{"line": "Si 2p3/2", "atom": "Si1", "which_is": "Si bonded to O and 3 C", "atoms_like_it_with_itself": 1, "bond_lengths_ang": {"O": [1.65], "C": [1.86, 1.87, 1.87]}, "binding_energy_eV": {"r²SCAN": 106.32, "HSE06": 106.34, "RPBE": 106.23, "PBEsol": 106.31}, "shifts": [{"from": "free SiH4's Si bonded to 4 H", "eV": {"r²SCAN": -0.78, "HSE06": -0.76, "RPBE": -0.87, "PBEsol": -0.79}, "initial-state_part_in_r²SCAN_eV": -0.34, "final-state_part_in_r²SCAN_eV": -0.44}], "in_r²SCAN": {"bader_charge_without_and_with_the_hole_e": [2.9, 2.2]}}, {"line": "C 1s", "atom": "C2", "which_is": "C bonded to 3 H and Si", "atoms_like_it_with_itself": 3, "bond_lengths_ang": {"H": [1.09, 1.09, 1.09], "Si": [1.87]}, "binding_energy_eV": {"r²SCAN": 289.83, "HSE06": 289.85, "RPBE": 289.8, "PBEsol": 289.88}, "shifts": [{"from": "free CH4's C bonded to 4 H", "eV": {"r²SCAN": -1.01, "HSE06": -0.99, "RPBE": -1.04, "PBEsol": -0.96}, "initial-state_part_in_r²SCAN_eV": -0.18, "final-state_part_in_r²SCAN_eV": -0.83}], "in_r²SCAN": {"bader_charge_without_and_with_the_hole_e": [-0.69, -1.38], "range_of_the_like_atoms'_initial-state_shifts_from_this_one_eV": [-0.06, 0.0]}}, {"line": "C 1s", "atom": "C3", "which_is": "C bonded to 3 H and O", "atoms_like_it_with_itself": 1, "bond_lengths_ang": {"H": [1.09, 1.1, 1.1], "O": [1.41]}, "binding_energy_eV": {"r²SCAN": 292.14, "HSE06": 292.14, "RPBE": 292.02, "PBEsol": 292.07}, "shifts": [{"from": "free CH4's C bonded to 4 H", "eV": {"r²SCAN": 1.3, "HSE06": 1.3, "RPBE": 1.18, "PBEsol": 1.23}, "initial-state_part_in_r²SCAN_eV": 1.73, "final-state_part_in_r²SCAN_eV": -0.43}], "in_r²SCAN": {"bader_charge_without_and_with_the_hole_e": [0.57, -0.56]}}, {"line": "O 1s", "atom": "O4", "which_is": "O bonded to C and Si", "atoms_like_it_with_itself": 1, "bond_lengths_ang": {"C": [1.41], "Si": [1.65]}, "binding_energy_eV": {"r²SCAN": 537.58, "HSE06": 537.55, "RPBE": 537.5, "PBEsol": 537.68}, "shifts": [{"from": "free H2O's O bonded to 2 H", "eV": {"r²SCAN": -2.32, "HSE06": -2.35, "RPBE": -2.4, "PBEsol": -2.22}, "initial-state_part_in_r²SCAN_eV": -0.59, "final-state_part_in_r²SCAN_eV": -1.73}], "in_r²SCAN": {"bader_charge_without_and_with_the_hole_e": [-1.39, -0.77]}}], "agreement_of_the_functionals": {"shifts_whose_sign_they_agree_on": 4, "shifts_whose_sign_they_disagree_on": 0, "their_mean_span": "0.13 eV, or 9% of the shifts' mean size"}, "structure": {"about": "In Å. The atoms with lines are numbered.", "atoms": ["Si1 0.00 0.00 0.00", "C2 -0.14 1.68 0.81", "C3 2.06 0.64 -1.61", "O4 0.75 0.14 -1.47", "C -1.68 -0.70 -0.38", "H -2.27 -0.83 0.53", "H -1.59 -1.67 -0.87", "H -2.23 -0.03 -1.05", "C 0.97 -1.15 1.11", "H 1.96 -0.75 1.34", "H 0.45 -1.29 2.06", "H 1.10 -2.13 0.65", "H -0.68 1.61 1.75", "H -0.67 2.38 0.17", "H 0.85 2.10 1.04", "H 2.15 1.67 -1.24", "H 2.32 0.63 -2.67", "H 2.79 0.02 -1.08"]}, "run_times": ["the ground state of a molecule in VASP, in PBEsol and then RPBE and then r²SCAN and then HSE06 (18 atoms): 138 s on 16 vCPUs (Intel Xeon).", "a core hole of a molecule in VASP, in PBEsol and then RPBE and then r²SCAN and then HSE06, 4 runs (18 atoms): 157 to 176 s each on 16 vCPUs (AMD EPYC, Intel Xeon)."]}